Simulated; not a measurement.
{"formula": "CsRb3K2As2", "space_group": "P3m1", "property": "band gap", "method": {"name": "HSE06, without phonons or spin–orbit coupling, but for the values that name the coupling", "program": "dft", "known_error": "In our tests on 27 semiconductors to which it gave under 1 eV, HSE06 missed the measured gap by 0.2 eV on average."}, "values": {"band_gap_eV": 0.56, "gap_type": "indirect", "valence_top_at": "M", "conduction_bottom_at": "Γ", "least_direct_gap_eV": 0.72, "least_direct_gap_at": "Γ", "band_gap_with_spin_orbit_eV": 0.55}, "structure": {"cell": {"a": 5.848, "c": 10.928}, "sites": [["Cs", "1a", 0, 0, 0], ["Rb", "1a", 0, 0, 0.3337], ["Rb", "1b", "1/3", "2/3", 0.4968], ["Rb", "1b", "1/3", "2/3", 0.8297], ["K", "1c", "2/3", "1/3", 0.1698], ["K", "1c", "2/3", "1/3", 0.6574], ["As", "1a", 0, 0, 0.6605], ["As", "1b", "1/3", "2/3", 0.1692]], "relaxed_in": "r²SCAN+rVV10", "starting_structure": "a calculated one from the Open Quantum Materials Database"}, "ground_state": {"method": "r²SCAN+rVV10", "program": "dft", "energy_above_hull_meV_per_atom": 3, "band_gap_eV": 0.3, "magnetic_order": "none"}, "notes_on_the_results": {"notes": ["The gap with spin–orbit coupling is HSE06's, less the 0.01 eV that the coupling takes from the gap in r²SCAN on this structure."]}, "run_times": {"this_property": ["HSE06 single point with band energies (8 atoms, 75 k-points, bands at 5 k-points): 67 s on 16 vCPUs (Intel Xeon).", "r²SCAN single point, 2 runs (8 atoms): 12 s (36 k-points) and 25 s (196 k-points) on 4 vCPUs (Intel Xeon).", "r²SCAN single point with band energies, 2 runs (8 atoms, 81 k-points): 33 s (bands at 26 k-points) and 50 s (bands at 77 k-points) on 4 vCPUs (Intel Xeon).", "r²SCAN+SOC single point with band energies (8 atoms, 75 k-points, with a search for the band edges over many further k-points): 48 s on 16 vCPUs (Intel Xeon).", "Together these used 39 vCPU-minutes.", "Of these, the runs added for a study of the band edges with spin–orbit coupling (methods run: r²SCAN, r²SCAN+SOC) used 21 vCPU-minutes.", "A calculation may also rest on runs that weren't added for it."]}}